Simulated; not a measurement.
{"formula": "ZnGa2Sn", "space_group": "Cmcm", "property": "optical response and colour of a metal", "method": {"name": "r²SCAN", "program": "dft", "known_error": "In our tests on 21 metals, its reflectance near 633 nm missed the measured one by 4 percentage points in the median, but by 19 to 28 in copper, TiN and AuAl₂, and in an earlier test by 38 in VN."}, "notes": ["The spectrum is that of independent particles, without local fields or spin–orbit coupling. The free electrons' damping isn't calculated, but taken as 0.1 eV. The transitions between bands are smeared by 0.1 eV, and their lifetimes, which would smooth peaks and dips, are left out.", "A reflectance is a flat surface's at normal incidence, and the colour is that of its mirror reflection in daylight. They and ε are means over polarisations. The film is free-standing and has that mean ε, and the sunlight is AM1.5G. The sphere is far smaller than the wavelength, and a value for a range is a mean over photon energy.", "The lowest plasmon is taken as the first energy at which ε₁ rises through zero with an ε₂ under 2, or under 5 if that zero is sharp. The strongest peak of energy loss can lie far higher. Over 8 eV ε₁ often grazes zero, so the plasmon can be many eV wide, and another zero could have counted. Its energy hasn't been tested against measurement.", "The remaining notes are on the crystal's structure and ground state.", "r²SCAN puts grey tin, the reference for Sn, about 0.1 eV per atom too far below white tin, the metal (against the real difference in Mehl et al., arXiv:2010.07168). So a metal's formation energy can be about 0.1 eV too high for each Sn atom, as our fit to measured intermetallics also finds, with a wide scatter. That changes its energy above the hull only where elemental Sn is a competing phase."], "structure": {"cell": {"a": 4.25, "b": 10.983, "c": 6.806}, "sites": [["Zn", "4c", 0, 0.2288, 0.25], ["Ga", "8f", 0, 0.3735, 0.5485], ["Sn", "4c", 0, 0.9609, 0.25]], "relaxed_in": "r²SCAN", "starting_structure": "a calculated one from the Alexandria database"}, "values": {"unscreened_plasma_energy_of_free_electrons_eV": 7.34, "least_unscreened_plasma_energy_over_polarisations_eV": 6.88, "polarisation_of_plasmon_and_onset": "along c", "lowest_plasmon_eV": 13.4, "interband_onset_eV": null, "reflectance_percent": {"450 nm": 88, "550 nm": 86, "633 nm": 85, "650 nm": 85}, "permittivity_at_633_nm": {"ε1": -49, "ε2": 39}, "interband_ε2": {"0.5 eV": 180, "0.75 eV": 131, "1 eV": 117, "1.25 eV": 88, "1.5 eV": 70, "2 eV": 36, "3 eV": 8.6, "5 eV": 1.5}, "plasmonic_quality_−ε1/ε2_at_633_nm": 1.3, "colour_CIELAB": {"L*": 94, "a*": 0, "b*": -1, "C*": 1}, "sunlight_absorbed_by_an_opaque_piece_percent": 15, "daylight_through_a_10_nm_film_percent": 7, "width_of_hyperbolic_range_eV": 0.0, "absorption_of_a_small_sphere_in_water_um2_per_um3": {"400 to 700 nm": 3.5, "700 to 1350 nm": 1.2}, "mean_interband_ε2_from_800_to_2500_nm": 113}, "ground_state": {"method": "r²SCAN", "program": "dft", "energy_above_hull_meV_per_atom": 155, "magnetic_order": "none"}, "notes_on_the_results": {"notes": ["The free electrons' plasma energy is 7.34 eV (7.4 along a, 6.9 along b and 7.7 along c). The plasmon is given for light polarised along c, where the crystal conducts best. With the transitions between bands, the lowest plasmon lies at 13.40 eV, where that polarisation's ε₁ rises through zero and ε₂, with the free electrons' part, is 0.25.", "For light polarised along c, the ε₂ of the transitions between bands is already over 1 at 0.3 eV, the lowest energy that is looked at, so no onset is given. A clear window, in which it stays under 1 just above the plasmon, is looked for only where the plasmon lies under 5 eV.", "At 633 nm, depending on the polarisation, it reflects 85% along a, 83% along b and 87% along c, a contrast of 4 points.", "The absorption of a small sphere of it in water has no strong, clear peak between 0.5 and 5 eV, but rises to 36 μm² per μm³ by 5 eV. The sphere's plasmon needs ε₁ near −3.5 and a small ε₂."]}, "run_times": {"this_property": ["r²SCAN single point with independent-particle optics (8 atoms, 384 k-points, 102 bands, k·p interpolation between the k-points): 2.0 min on 4 vCPUs (AMD EPYC)."]}}